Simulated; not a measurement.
{"step": "CHC(O)CC(O)O* → CHC(O)CCO* + O*", "face": "Ir(100)", "about": "Part of a network of reactions for the thermal atomic layer deposition of Ir on itself. The slab was cut from the crystal at rev-vdW-DF2's lattice (a = 3.859 Å), and is 7.7 Å thick, with its lowest 60% of atoms held. In rev-vdW-DF2 its surface energy is 22% above that of the lowest face that was tried, (111). In rev-vdW-DF2's tests of this slab with Cl, CO and an adatom, a finer k-mesh than the energies' moved an energy of adsorption by up to 0.009 eV (0.5%), a wider cell (where the site was the same) by 0.02 eV (0.9%), and more held layers by 0.06 eV (3.3%), where the percentages are of those energies' mean size. This face is as it was cut. A real clean Ir(100) takes on a denser, nearly hexagonal top layer, which many adsorbates undo, and which wasn't calculated.", "method": "Plane-wave PAW DFT in our DFT code. rev-vdW-DF2 made the structures and vibrations, from starts that learned potentials proposed, and r²SCAN+rVV10, optB88-vdW and RPBE are single points on those structures. optB88-vdW is close kin to rev-vdW-DF2, so their agreement shows little, and RPBE has no dispersion, so it binds large fragments too weakly. A star marks what is adsorbed. Each fragment is alone in its cell on a clean face, where a film that grows is crowded and rough. Energies are electronic, with no zero-point energy unless they say so. The slab is Ir80, with its lowest 48 atoms held, in a cell of 1.19 nm² by 25 Å, with a dipole correction. Its k-mesh is 2×2 shifted for structures and 3×3 shifted for energies, which are extrapolated from a Gaussian smearing of 0.2 eV. Each energy had a search for lower electronic states. rev-vdW-DF2's also tested for a magnet, and the other methods have spin only where it found one. Wavenumbers are with the slab held still, so by the reduced mass the stretch of a bond to one of its atoms is too low, by up to about half where that atom is much the lighter. Reactants and products are each at their lowest found, and apart, from runs that aren't among those timed here. Atoms count as bonded within 1.22 times the sum of their covalent radii plus 0.1 Å, and hollows of different stacking aren't told apart.", "search": "The learned potential PET-MAD began 18 scans and 40 guesses with the bonds half made, and refined the lowest, which it also tried at 24 other places. Another learned potential climbed from 32 copies of the lowest tops. DFT tried 2 of the lowest paths, and a lower one may exist. Moves between sites and conformers are taken to be faster than the step. One calculator jumped between all these structures, which is the likely cause of any warning on its trajectory's energy.", "known_errors": ["Against 15 barriers of small molecules on Ru, Rh, Ir and NiAl, derived from measurements (three are those of functionals that match molecular beams, one of them RPBE), the mean absolute error was 0.41 eV (46% of the mean size) in rev-vdW-DF2, 0.50 (55%) in r²SCAN+rVV10, 0.35 (39%) in optB88-vdW and 0.16 (18%) in RPBE. On average rev-vdW-DF2 put the 7 from the gas 0.56 eV (77%) too low, the 5 splittings on the surface 0.29 eV (31%) too low and the 3 recombinations 0.28 eV (22%) too high. In rev-vdW-DF2, 29 differences between them of over 0.2 eV (0.87 on average) were 58% off, and 86% had the right sign. So rev-vdW-DF2 missed our pass mark (0.2 eV and 25%, with differences under 50% off and 85% right in sign). RPBE met it. Trends between faces are barely tested. No measured case had a halogen, a precursor or a large ligand, or was on Mo or a silicide.", "A random 162 steps were searched again on PET-MAD alone, about three times as hard and from another seed. In rev-vdW-DF2 its top was over 0.1 eV lower (about 14% of a typical barrier) in 24, and that much higher in 11. Only 10 of the lower ones were converged saddles that lead to the products, and those were at most 0.5 eV lower.", "As a test of the program alone, VASP made r²SCAN+rVV10 single points on the same structures for 1099 steps of smaller fragments without spin. Its barriers differed from our DFT code's by a mean 0.004 eV (0.6% of their mean size), and by at most 0.03."], "outcome": "The top is a saddle that was converged on DFT's forces, with a negative curvature along its mode. DFT relaxations from its two sides gave the structures before and after it. Those could stop at 0.05 eV/Å, so either may be a shelf and no true minimum.", "top_above_the_reactants_eV": {"rev-vdW-DF2": 0.61, "r²SCAN+rVV10": 0.64, "optB88-vdW": 0.59, "RPBE": 0.6, "range": "0.05 eV, 8% of their mean size (0.05 eV without RPBE)"}, "reaction_energy_eV": {"rev-vdW-DF2": 0.36, "r²SCAN+rVV10": 0.43, "optB88-vdW": 0.36, "RPBE": 0.32, "range": "0.11 eV, 30% of their mean size (0.07 eV without RPBE)", "signs": "agree"}, "rates": {"about": "By transition-state theory, at kT/h over the highest in free energy of the top and the two sides, with no tunnelling, diffusion or count of equivalent paths. Where two fragments meet, a constant is per site, and is to be multiplied by both coverages. The adsorbate's atoms vibrate harmonically on a rigid slab, with imaginary modes and those under 50 cm⁻¹ raised to that, which understates the entropy of what is loosely bound.", "°C": [200, 300, 400], "forward": {"rev-vdW-DF2_zero_point_change_to_the_top_eV": -0.05, "rev-vdW-DF2_prefactor_over_the_top_at_300_°C_per_s": "6.4e+12", "log10_rate_constant_per_s": {"rev-vdW-DF2": [6.8, 7.9, 8.7], "r²SCAN+rVV10": [6.4, 7.6, 8.4], "optB88-vdW": [7.0, 8.1, 8.8], "RPBE": [6.9, 8.0, 8.7], "range": [0.6, 0.5, 0.4], "range_without_RPBE": [0.6, 0.5, 0.4]}}, "backward": {"rev-vdW-DF2_zero_point_change_to_the_top_eV": 0.01, "rev-vdW-DF2_prefactor_over_the_top_at_300_°C_per_s": "2.4e+12", "log10_rate_constant_per_s": {"rev-vdW-DF2": [9.5, 10.0, 10.4], "r²SCAN+rVV10": [9.9, 10.3, 10.7], "optB88-vdW": [9.8, 10.3, 10.6], "RPBE": [9.3, 9.8, 10.2], "range": [0.6, 0.5, 0.5], "range_without_RPBE": [0.4, 0.3, 0.3]}}}, "in_rev-vdW-DF2": {"apart": {"CHC(O)CC(O)O*": "C to 2 Ir (×2); O to 2 Ir", "CHC(O)CCO*": "C to 2 Ir (×2); C to 1 Ir", "O*": "O to 2 Ir"}, "along_the_path": {"before": {"eV_against_the_top_on_the_structures_mesh": -0.63, "parting_C6–O7_Å": 1.44, "bonded": "C to 2 Ir (×2); O to 2 Ir"}, "top": {"eV_against_the_top_on_the_structures_mesh": 0.0, "parting_C6–O7_Å": 2.54, "bonded": "C to 2 Ir (×2); C to 1 Ir; O to 2 Ir"}, "after": {"eV_against_the_top_on_the_structures_mesh": 0.0, "parting_C6–O7_Å": 2.57, "bonded": "C to 2 Ir (×2); C to 1 Ir; O to 2 Ir"}}, "at_the_top": {"bonds_to_the_slab_Å": {"C1–Ir(s)": [2.08, 2.09], "C5–Ir(s)": [2.06, 2.15], "C6–Ir(s)": [2.28], "O7–Ir(s)": [1.92, 1.94]}, "own_bonds_Å": {"C1–H2": 1.1, "C1–C3": 1.48, "C3–O4": 1.21, "C3–C5": 1.54, "C5–C6": 1.39, "C6–O8": 1.17}, "bader_charge_e": -1.22, "bader_charges_e": {"C1": -0.28, "H2": 0.08, "C3": 1.01, "O4": -1.04, "C5": -0.18, "C6": 0.96, "O7": -0.75, "O8": -1.02}, "work_function_eV": {"clean": 5.81, "with_it": 6.31}, "d_band_centre_of_the_bonded_atoms_when_clean_eV": -2.02, "largest_move_of_a_slab_atom_Å": 0.14, "wavenumbers_cm-1": "64i 68 124 150 204 226 300 329 375 386 440 483 531 577 665 696 820 834 1031 1093 1140 1657 1944 2999", "structure_Å": "C1 0.00 0.00 1.62; H2 0.00 -0.89 2.27; C3 0.18 1.24 2.42; O4 0.43 1.25 3.61; C5 0.03 2.55 1.63; C6 -0.90 3.40 2.22; O7 -0.01 5.62 1.36; O8 -1.50 3.89 3.10; Ir(s) -1.39 0.01 0.07; Ir(s) 1.35 0.00 0.04; Ir(s) -1.47 2.76 0.10; Ir(s) 1.37 2.76 0.09; Ir(s) -1.48 5.53 0.09; Ir(s) 1.43 5.52 0.10"}}, "run_times": ["a search for a fragment's poses with the learned potential PET-MAD (88 atoms): 766 s on 16 vCPUs (Intel Xeon).", "a search for a step's saddles with the learned potential PET-MAD (88 atoms): 645 s on 16 vCPUs (AMD EPYC).", "rev-vdW-DF2 search for a saddle and its ends in our DFT code, with the learned potential PET-MAD choosing the steps (88 atoms): 7,132 s on 16 vCPUs (Intel Xeon).", "rev-vdW-DF2 relaxation of a slab in our DFT code (80 atoms): 58 s on 16 vCPUs (Intel Xeon).", "rev-vdW-DF2 single point on a slab in our DFT code, with a search for lower electronic states, 3 runs (80 to 88 atoms): 29 to 641 s each on 16 vCPUs (AMD EPYC).", "r²SCAN+rVV10 single point on a slab in our DFT code, with a search for lower electronic states, 2 runs (80 to 88 atoms): 193 to 650 s each on 16 vCPUs (AMD EPYC, Intel Xeon).", "optB88-vdW single point on a slab in our DFT code, with a search for lower electronic states, 2 runs (80 to 88 atoms): 49 to 98 s each on 16 vCPUs (AMD EPYC).", "RPBE single point on a slab in our DFT code, with a search for lower electronic states, 2 runs (80 to 88 atoms): 56 to 162 s each on 16 vCPUs (AMD EPYC, Intel Xeon).", "searches for saddles and their ends with a learned potential, and not DFT (88 atoms): 26 s on one shared H100.", "rev-vdW-DF2 force constants of an adsorbate by finite differences in our DFT code, 2 runs (88 atoms): 479 to 817 s each on 16 vCPUs (AMD EPYC, Intel Xeon)."]}